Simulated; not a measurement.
{"material": "Hf0.5Zr0.5O2, as a (011) film at -1% biaxial strain", "series": ["Hf0.5Zr0.5O2, in a cell of 32 formula units, as a film at -1% strain: the film's plane changes", "Hf0.5Zr0.5O2, in a cell of 32 formula units, as a (011) film: the strain changes", "Fluorite oxides, in a cell of 32 formula units, as a (011) film at -1% strain: the host changes"], "method": "Plane-wave PAW DFT in our DFT code, with static nuclei, in a neutral periodic cell of 32 formula units, Hf16Zr16O64. Structures were searched with the learned potential PET-MAD, which also proposed the steps, and relaxed on r²SCAN+rVV10's forces at the k-point (¼, ¼, ¼). Values in r²SCAN, PBEsol and LDA are each relaxed again in that functional, on its own lattice, and HSE06's are single points on the r²SCAN+rVV10 structures. Energies, gaps and charges are taken on four k-points that include Γ, after a search for lower electronic states, which also tries spin in the main method, and in the others if the gap is narrow. A gap is between the last filled and the first empty level there, a defect's included. The smooth cutoff is centred at 570 eV, or 510 eV in HSE06. The film is a bulk cell with no surfaces, whose plane is held at this strain from the same composition's stress-free polar phase (positive is tensile). It can stretch and shear out of that plane. The polar phase's long axis is a, its polar and spacer layers alternate along b, and its polar axis is c. Space groups are those of the pure oxides. The starting state was tested for a plateau by relaxing its atoms further, towards 0.001 eV/Å, and then its cell if they moved, and any fall of over 0.5 meV per formula unit was kept. The reversed states and any minimum on a route weren't tested so. The cations are in one fixed quasi-random arrangement. Coordinations are Hoppe's effective ones, with their weighted bond lengths. Uniform reversal is a climbing elastic band on which the rows of anions along c are held in step, as is the ions' net shift along a and b. The atoms are otherwise free. A barrier is its top over the starting state. That top wasn't tested for a second unstable direction, so a lower way may lie beside it. The polarisation is half the charge that a reversal moves along c, by Berry phases. Those phases, and the images' and the reversed state's energies, are at (¼, ¼, ¼). The steepest slope is the field along c at which the band's own path would run downhill throughout. Nothing is relaxed in a field, so it only estimates the intrinsic coercive field. Real films switch by nuclei and moving walls, at lower fields. The free path holds no atoms, and its barrier depends on the cell's size. It was searched with PET-MAD, on which its way between the saddles rests. The other methods have only the saddle that is highest in the main one.", "known_errors": ["The checks against measurements give mean differences, for r²SCAN+rVV10 unless another method is named. Our marks were set beforehand. A value's is in brackets, and changes between compositions or stresses have to be within 50% of their size, with 80% going the right way.", "The polarisation by the tetragonal route, against spontaneous ones inferred from Y-doped HfO2 films: 12% off on 3 values (mark 20%). This met our marks.", "That polarisation, against √3 times the remanent one of (111) HfO2 films with Ce, Y or Zr: 2.1 times as large on 5 values (mark 20%); the changes are 46% off; 2 of 2 go the right way. This missed our marks. A remanent value counts only the part of a film that is polar and switches.", "The steepest slope of a uniform reversal's energy against its polarisation, on the route where it's least, against the coercive fields along c of (111) HfO2 films with Ce, Y or Zr: 7.7 times as large on 5 values (mark 50%). This missed our marks. Films switch by nuclei and moving walls.", "Barriers have no measured values. Other dopants weren't checked, nor the effects of vacancies or strain.", "VASP's r²SCAN+rVV10 differs by 4% on 22 barriers (of 74 meV per formula unit on average).", "In undoped crystals, on 24 barriers (of 106 meV per formula unit on average), the differences from the RPA are 5% for r²SCAN+rVV10, 7% for r²SCAN, 5% for PBEsol, 9% for LDA and 12% for HSE06.", "The free path is searched twice, the second time harder, and the lower sound one is kept. ", "Our DFT code warns that the Berry phases' mesh is coarse, but 2×2×4 k-points changed 15 polarisations by 0.3% at most.", "Another quasi-random arrangement of the dopants changed 48 uniform barriers by 11% on average, and 37 meV per formula unit at most."], "starting_state": {"r²SCAN+rVV10": {"a_b_c_A": [5.198, 5.042, 5.058], "angles_deg": [88.9, 90.0, 90.0], "volume_per_cation_site_A3": 33.13, "by_element": {"Hf": {"coordination": 6.8, "bond_A": 2.127, "bader_charge_e": 2.73}, "Zr": {"coordination": 6.8, "bond_A": 2.14, "bader_charge_e": 2.69}, "O": {"coordination": 3.4, "bond_A": 2.132, "bader_charge_e": -1.35}}, "mean_anion_shifts_from_fluorite_A": {"tetragonal_along_a": 0.347, "polar_along_c": 0.292, "antipolar_along_c": 0.285}, "mean_stress_in_the_plane_GPa": -3.8}, "gap_eV": {"r²SCAN+rVV10": 4.59, "HSE06": 5.72}}, "uniform_reversal": {"by the tetragonal structure": {"motion": "The threefold oxygens go back through their fluorite sites, and the same layers end polar.", "barrier_meV_per_formula_unit": {"r²SCAN+rVV10": 61.1, "r²SCAN": 60.3, "PBEsol": 58.0, "LDA": 56.1, "HSE06": 57.0}, "polarisation_uC_per_cm2": {"r²SCAN+rVV10": 56.0, "r²SCAN": 54.4, "PBEsol": 56.6, "LDA": 58.5}, "steepest_slope_as_a_field_there_and_back_MV_per_cm": {"r²SCAN+rVV10": [14.4, 14.7], "r²SCAN": [13.6, 14.3], "PBEsol": [13.8, 13.7], "LDA": [14.3, 14.3]}, "reversed_state's_energy_meV_per_formula_unit": {"r²SCAN+rVV10": 0.8, "r²SCAN": 0.9, "PBEsol": 0.7, "LDA": 0.8}, "r²SCAN+rVV10": {"tetragonal_minimum": "yes", "polarisation_normal_to_the_film_uC_per_cm2": 39.9, "anions'_mean_travel_against_the_cations_A": 0.587, "effective_charge_of_an_anion_over_that_travel_e": -1.97, "images": {"charge_switched_uC_per_cm2": [0.0, 7.0, 14.0, 21.8, 32.4, 41.1, 56.4, 70.4, 79.7, 89.9, 97.9, 105.0, 112.0], "energy_meV_per_formula_unit": [0.0, 8.9, 28.7, 49.3, 59.9, 56.3, 50.2, 56.3, 61.1, 51.5, 30.2, 9.9, 0.8], "largest_force_left_eV_per_A": 0.03}}, "top": {"r²SCAN+rVV10": {"a_b_c_A": [5.198, 5.059, 5.065], "angles_deg": [88.6, 90.2, 90.2], "volume_per_cation_site_A3": 33.29, "by_element": {"Hf": {"coordination": 6.4, "bond_A": 2.12, "bader_charge_e": 2.73}, "Zr": {"coordination": 6.4, "bond_A": 2.136, "bader_charge_e": 2.7}, "O": {"coordination": 3.2, "bond_A": 2.128, "bader_charge_e": -1.36}}, "mean_anion_shifts_from_fluorite_A": {"tetragonal_along_a": 0.29, "polar_along_c": -0.117, "antipolar_along_c": -0.077}, "mean_stress_in_the_plane_GPa": -3.0}, "gap_eV": {"r²SCAN+rVV10": 4.88, "HSE06": 6.03}}}, "with the layers changing roles": {"motion": "The spacer layers turn polar as the polar ones turn into spacers. Halfway is the Pbcn structure, or the tetragonal one where the antipolar shift vanishes.", "barrier_meV_per_formula_unit": {"r²SCAN+rVV10": 59.4, "r²SCAN": 58.6, "PBEsol": 56.4, "LDA": 54.0, "HSE06": 55.6}, "polarisation_uC_per_cm2": {"r²SCAN+rVV10": 55.7, "r²SCAN": 54.1, "PBEsol": 56.4, "LDA": 58.3}, "steepest_slope_as_a_field_there_and_back_MV_per_cm": {"r²SCAN+rVV10": [14.2, 14.3], "r²SCAN": [13.7, 13.7], "PBEsol": [13.9, 13.9], "LDA": [13.9, 13.9]}, "reversed_state's_energy_meV_per_formula_unit": {"r²SCAN+rVV10": -0.1, "r²SCAN": -0.1, "PBEsol": -0.1, "LDA": -0.1}, "antipolar_shift_near_halfway_A": {"r²SCAN+rVV10": 0.01, "r²SCAN": 0.0, "PBEsol": 0.0, "LDA": 0.0}, "r²SCAN+rVV10": {"polarisation_normal_to_the_film_uC_per_cm2": 39.7, "anions'_mean_travel_against_the_cations_A": 0.585, "effective_charge_of_an_anion_over_that_travel_e": -1.97, "images": {"charge_switched_uC_per_cm2": [0.0, 10.8, 22.0, 32.8, 42.2, 50.8, 56.7, 61.9, 69.8, 79.1, 89.7, 100.8, 111.5], "energy_meV_per_formula_unit": [0.0, 18.9, 49.2, 59.5, 55.3, 51.0, 50.4, 51.3, 55.5, 59.4, 49.0, 18.7, -0.1], "largest_force_left_eV_per_A": 0.03}}, "top": {"r²SCAN+rVV10": {"a_b_c_A": [5.198, 5.061, 5.067], "angles_deg": [88.6, 90.0, 90.0], "volume_per_cation_site_A3": 33.31, "by_element": {"Hf": {"coordination": 6.4, "bond_A": 2.121, "bader_charge_e": 2.73}, "Zr": {"coordination": 6.4, "bond_A": 2.138, "bader_charge_e": 2.7}, "O": {"coordination": 3.2, "bond_A": 2.129, "bader_charge_e": -1.36}}, "mean_anion_shifts_from_fluorite_A": {"tetragonal_along_a": 0.289, "polar_along_c": 0.111, "antipolar_along_c": 0.074}, "mean_stress_in_the_plane_GPa": -2.6}, "gap_eV": {"r²SCAN+rVV10": 4.87, "HSE06": 6.02}}}, "across the cation planes": {"motion": "The threefold oxygens go on through a plane of cations, by the Pbcm structure. That moves charge the opposite way to the other two routes.", "barrier_meV_per_formula_unit": {"r²SCAN+rVV10": 149.0, "r²SCAN": 161.6, "PBEsol": 153.6, "LDA": 151.0, "HSE06": 180.2}, "polarisation_uC_per_cm2": {"r²SCAN+rVV10": 66.3, "r²SCAN": 67.3, "PBEsol": 66.0, "LDA": 66.1}, "steepest_slope_as_a_field_there_and_back_MV_per_cm": {"r²SCAN+rVV10": [15.9, 15.9], "r²SCAN": [16.7, 16.8], "PBEsol": [16.4, 16.4], "LDA": [16.5, 16.7]}, "reversed_state's_energy_meV_per_formula_unit": {"r²SCAN+rVV10": 0.8, "r²SCAN": 0.9, "PBEsol": 0.8, "LDA": 0.9}, "r²SCAN+rVV10": {"polarisation_normal_to_the_film_uC_per_cm2": 47.3, "anions'_mean_travel_against_the_cations_A": 0.678, "effective_charge_of_an_anion_over_that_travel_e": -2.02, "images": {"charge_switched_uC_per_cm2": [0.0, 7.9, 18.6, 32.7, 49.1, 66.6, 83.7, 99.8, 114.0, 124.8, 132.6], "energy_meV_per_formula_unit": [0.0, 8.8, 38.0, 84.1, 129.4, 148.7, 130.3, 85.9, 39.5, 9.8, 0.8], "largest_force_left_eV_per_A": 0.05}}, "top": {"r²SCAN+rVV10": {"a_b_c_A": [5.198, 5.028, 4.962], "angles_deg": [90.1, 90.0, 90.0], "volume_per_cation_site_A3": 32.42, "by_element": {"Hf": {"coordination": 6.1, "bond_A": 2.105, "bader_charge_e": 2.72}, "Zr": {"coordination": 6.1, "bond_A": 2.12, "bader_charge_e": 2.68}, "O": {"coordination": 3.0, "bond_A": 2.099, "bader_charge_e": -1.35}}, "mean_anion_shifts_from_fluorite_A": {"tetragonal_along_a": 0.372, "polar_along_c": 0.621, "antipolar_along_c": 0.621}, "mean_stress_in_the_plane_GPa": -3.0}, "gap_eV": {"r²SCAN+rVV10": 4.73, "HSE06": 5.75}}}}, "easiest_uniform_route": {"r²SCAN+rVV10": "with the layers changing roles or by the tetragonal structure (within 2 meV)", "r²SCAN": "with the layers changing roles or by the tetragonal structure (within 2 meV)", "PBEsol": "with the layers changing roles or by the tetragonal structure (within 2 meV)", "LDA": "with the layers changing roles", "HSE06": "with the layers changing roles or by the tetragonal structure (within 2 meV)"}, "lowest_free_path_found": {"search": "PET-MAD relaxed 14 paths, towards 3 reversed states. The one that was kept, by its r²SCAN+rVV10 top, began as the route across the cation planes, taken by single rows of oxygen. It has 8 high summits in PET-MAD, of which r²SCAN+rVV10 refined 2.", "barrier_meV_per_formula_unit": {"r²SCAN+rVV10": 34.6, "r²SCAN": 35.0, "PBEsol": 32.0, "LDA": 34.9, "HSE06": 35.5}, "PET-MAD": {"deepest_well_on_the_way_under_both_polar_states_meV_per_formula_unit": 16}, "r²SCAN+rVV10": {"barrier_eV_per_cell": 1.11, "barrier_over_the_lowest_uniform_one": 0.58, "rows_of_oxygen_at_the_top": {"under a fifth of the way": 4, "on their way": 4, "over four fifths of the way": 0}}, "top": {"r²SCAN+rVV10": {"a_b_c_A": [5.198, 5.058, 5.106], "angles_deg": [88.2, 90.0, 90.0], "volume_per_cation_site_A3": 33.54, "by_element": {"Hf": {"coordination": 6.7, "bond_A": 2.13, "bader_charge_e": 2.73}, "Zr": {"coordination": 6.7, "bond_A": 2.142, "bader_charge_e": 2.69}, "O": {"coordination": 3.4, "bond_A": 2.133, "bader_charge_e": -1.35}}, "mean_anion_shifts_from_fluorite_A": {"tetragonal_along_a": 0.34, "polar_along_c": 0.422, "antipolar_along_c": 0.42}, "mean_stress_in_the_plane_GPa": 0.5}, "gap_eV": {"r²SCAN+rVV10": 4.65, "HSE06": 5.79}}}, "changes": {"from": "Hf0.5Zr0.5O2, as a (011) film at 0% biaxial strain", "the barrier to uniform reversal by the tetragonal structure, in meV per formula unit": {"r²SCAN+rVV10": -2.6, "r²SCAN": -2.0, "PBEsol": -3.1, "LDA": -4.1, "HSE06": -4.0, "methods_agree_on_the_sign": "too close to tell"}, "the barrier to uniform reversal with the layers changing roles, in meV per formula unit": {"r²SCAN+rVV10": -4.2, "r²SCAN": -3.7, "PBEsol": -4.7, "LDA": -6.0, "HSE06": -5.4, "methods_agree_on_the_sign": "yes"}, "the barrier to uniform reversal across the cation planes, in meV per formula unit": {"r²SCAN+rVV10": -2.0, "r²SCAN": -2.1, "PBEsol": -1.4, "LDA": -1.7, "HSE06": -2.9, "methods_agree_on_the_sign": "too close to tell"}, "the barrier on the lowest free path found, in meV per formula unit": {"r²SCAN+rVV10": -21.8, "r²SCAN": -26.1, "PBEsol": -24.0, "LDA": -20.9, "methods_agree_on_the_sign": "yes"}, "the polarisation that reverses by the tetragonal structure, in μC/cm²": {"r²SCAN+rVV10": 2.2, "r²SCAN": 2.4, "PBEsol": 2.1, "LDA": 1.9, "methods_agree_on_the_sign": "yes"}, "the polarisation that reverses across the cation planes, in μC/cm²": {"r²SCAN+rVV10": -1.0, "r²SCAN": -1.2, "PBEsol": -0.9, "LDA": -0.6, "methods_agree_on_the_sign": "yes"}}, "r²SCAN+rVV10_structure_at_the_top_with_the_layers_changing_roles": {"cell_A": [[10.396, 0.0, 0.0], [-0.008, 10.121, 0.107], [-0.008, 0.142, 10.132]], "fractional_positions": {"Hf": "0.0048 0.0024 0.0122; 0.0047 0.0034 0.5113; 0.9928 0.2471 0.7600; 0.0054 0.5048 0.5113; 0.9929 0.7477 0.2619; 0.2574 0.2479 0.5114; 0.2583 0.7479 0.5114; 0.4938 0.2490 0.2616; 0.4924 0.2493 0.7625; 0.5046 0.5030 0.0116; 0.5052 0.5039 0.5115; 0.4938 0.7473 0.2605; 0.7445 0.0033 0.7613; 0.7576 0.2469 0.0103; 0.7554 0.2476 0.5112; 0.7573 0.7478 0.0108", "Zr": "0.9934 0.2482 0.2632; 0.0032 0.5010 0.0124; 0.9943 0.7488 0.7622; 0.2466 0.0012 0.2632; 0.2450 0.0038 0.7621; 0.2545 0.2485 0.0130; 0.2467 0.5018 0.2634; 0.2451 0.5028 0.7624; 0.2543 0.7479 0.0130; 0.5046 0.0037 0.0122; 0.5043 0.0036 0.5121; 0.4940 0.7490 0.7633; 0.7460 0.0027 0.2618; 0.7453 0.5031 0.2620; 0.7455 0.5009 0.7622; 0.7562 0.7485 0.5126", "O": "0.1461 0.1289 0.1395; 0.1044 0.1330 0.3910; 0.1457 0.1363 0.6402; 0.1016 0.1322 0.8896; 0.0934 0.3840 0.1546; 0.1568 0.3874 0.4076; 0.0878 0.3903 0.6574; 0.1570 0.3866 0.9055; 0.1458 0.6305 0.1411; 0.1045 0.6342 0.3902; 0.1472 0.6349 0.6391; 0.1031 0.6316 0.8904; 0.0920 0.8842 0.1544; 0.1584 0.8878 0.4080; 0.0902 0.8904 0.6562; 0.1563 0.8870 0.9050; 0.3982 0.1180 0.1424; 0.3531 0.1197 0.3910; 0.3972 0.1201 0.6410; 0.3523 0.1210 0.8908; 0.3415 0.3628 0.1555; 0.4086 0.3654 0.4044; 0.3387 0.3634 0.6545; 0.4083 0.3669 0.9033; 0.3982 0.6170 0.1409; 0.3539 0.6191 0.3908; 0.3980 0.6190 0.6397; 0.3528 0.6196 0.8914; 0.3415 0.8620 0.1560; 0.4095 0.8640 0.4037; 0.3403 0.8652 0.6533; 0.4071 0.8667 0.9041; 0.6468 0.1358 0.1403; 0.6038 0.1351 0.3905; 0.6464 0.1336 0.6404; 0.6039 0.1330 0.8890; 0.5903 0.3897 0.1565; 0.6574 0.3882 0.4066; 0.5890 0.3875 0.6552; 0.6568 0.3858 0.9064; 0.6462 0.6356 0.1405; 0.6035 0.6336 0.3899; 0.6463 0.6318 0.6400; 0.6038 0.6322 0.8913; 0.5911 0.8889 0.1571; 0.6585 0.8888 0.4066; 0.5922 0.8880 0.6560; 0.6579 0.8861 0.9048; 0.8978 0.1182 0.1399; 0.8530 0.1195 0.3916; 0.8970 0.1163 0.6408; 0.8520 0.1162 0.8908; 0.8407 0.3650 0.1521; 0.9076 0.3662 0.4049; 0.8381 0.3600 0.6557; 0.9081 0.3621 0.9033; 0.8974 0.6190 0.1411; 0.8540 0.6197 0.3910; 0.8981 0.6167 0.6411; 0.8519 0.6174 0.8917; 0.8404 0.8632 0.1545; 0.9099 0.8663 0.4030; 0.8401 0.8639 0.6558; 0.9089 0.8629 0.9068"}}, "run_times": ["tighter r²SCAN+rVV10 relaxations of the phases in our DFT code, 6 runs (96 atoms): 54 to 124 s each on 8 vCPUs (AMD EPYC 9755, Intel Xeon).", "one route's r²SCAN+rVV10 relaxations and elastic bands in our DFT code, with starts and steps from PET-MAD, 3 runs (96 atoms): 528 to 815 s each on 8 vCPUs (AMD EPYC 9755).", "a search for paths with PET-MAD, and its r²SCAN+rVV10 saddles in our DFT code, 2 runs (96 atoms): 987 to 1,463 s each on 16 vCPUs (AMD EPYC 9755, Intel Xeon 6975P-C).", "r²SCAN+rVV10 single points in our DFT code, with a search for lower electronic states and Bader charges (96 atoms): 1,919 s on 8 vCPUs (AMD EPYC 9755).", "the phases, bands and saddle relaxed again in r²SCAN, in our DFT code, with steps from PET-MAD (96 atoms): 1,699 s on 8 vCPUs (AMD EPYC 9755).", "tighter r²SCAN relaxations of the phases in our DFT code (96 atoms): 363 s on 8 vCPUs (AMD EPYC 9755).", "r²SCAN single points in our DFT code, with a search for lower electronic states (96 atoms): 945 s on 8 vCPUs (AMD EPYC 9755).", "the phases, bands and saddle relaxed again in PBEsol, in our DFT code, with steps from PET-MAD (96 atoms): 1,232 s on 8 vCPUs (Intel Xeon 6975P-C).", "tighter PBEsol relaxations of the phases in our DFT code (96 atoms): 179 s on 8 vCPUs (AMD EPYC 9755).", "PBEsol single points in our DFT code, with a search for lower electronic states (96 atoms): 277 s on 8 vCPUs (AMD EPYC 9755).", "the phases, bands and saddle relaxed again in LDA, in our DFT code, with steps from PET-MAD (96 atoms): 1,290 s on 8 vCPUs (AMD EPYC 9755).", "tighter LDA relaxations of the phases in our DFT code (96 atoms): 148 s on 8 vCPUs (AMD EPYC 9755).", "LDA single points in our DFT code, with a search for lower electronic states (96 atoms): 186 s on 8 vCPUs (AMD EPYC 9755).", "HSE06 single points in our DFT code, with a search for lower electronic states (96 atoms): 70 s on one H100.", "r²SCAN+rVV10 single points in our DFT code, with a search for lower electronic states and Berry phases (96 atoms): 2,060 s on 8 vCPUs (AMD EPYC 9755).", "r²SCAN single points in our DFT code, with a search for lower electronic states and Berry phases (96 atoms): 2,221 s on 8 vCPUs (AMD EPYC 9755).", "PBEsol single points in our DFT code, with a search for lower electronic states and Berry phases (96 atoms): 545 s on 8 vCPUs (AMD EPYC 9755).", "LDA single points in our DFT code, with a search for lower electronic states and Berry phases (96 atoms): 588 s on 8 vCPUs (AMD EPYC 9755)."]}